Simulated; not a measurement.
{"series": "Core levels after a step on hydroxylated monoclinic ZrO₂(-111), with 4.5 bridging OH per nm²: H₂O replaces one NEtMe of grafted Zr(NEtMe)₄", "what_changes": "the number of ligands lost to the surface before", "about": "These values are gathered from the members' own records, and the series may have further members that aren't given here. A pair of members is compared in the methods that have both. The methods disagree on it if two put it in opposite orders, each by more than any stated margin, and it's otherwise too close to tell if one is within that margin. Signs are counted likewise. A percentage is null where the mean size is within the margin. Agreement between methods doesn't show that they're right.", "quantities": [{"quantity": "Zr 3d5/2 binding energy from the clean face's vacuum level, in eV", "methods_and_checks": ["Plane-wave PAW DFT in VASP 6.6.1, as the difference of total energies with and without a core hole, corrected on a surface for the hole's periodic images. Each functional takes the same structure, which r²SCAN+rVV10 in our DFT code relaxed, mostly from a learned potential's proposal. Each element's binding energies are tied to one measured line, so the functionals' agreement on their size shows little, and it's their changes between members that test them. The runs have a frozen core, and on our test molecules r²SCAN's 2p shifts of Al, Si, P and S were on average 6 to 7% larger than all-electron PySCF's, by up to 0.6 eV, and some metals' were off by as large a share or more. A small shift whose initial- and final-state parts nearly cancel can be off by a larger one. A member with unlike atoms of an element gives the sort that its note names. Unless the quantity names an element, that atom can be of another element from one member to the next, as the one that binds comes first. Outside metals each face has its own zero, its vacuum level, so a change of binding energy between faces includes that of their potentials, and spectra wouldn't show it as it stands. Members can differ in their site and coverage, and their own records have the known errors."], "members": [{"member": "1", "note": "3d5/2 of Zr in C6H17N2OZr, bonded to 2 N and O, and to 2 O of the surface; its sort is unchecked against measurements", "r²SCAN": 185.59, "HSE06": 185.6, "PBEsol": 185.31}, {"member": "2", "note": "3d5/2 of Zr in C3H9NOZr, bonded to N and O, and to 3 O of the surface; its sort is unchecked against measurements", "r²SCAN": 185.4, "HSE06": 185.39, "PBEsol": 185.13}], "agreement": {"margin": 0.1, "all methods": {"on_each_member's_sign": {"agree": 2, "disagree": 0}, "on_each_pair's_order": {"agree": 1, "disagree": 0}}, "HSE06 against r²SCAN": {"on_each_member's_sign": {"agree": 2, "disagree": 0}, "on_each_pair's_order": {"agree": 1, "disagree": 0}, "mean_difference": 0.0, "mean_absolute_difference_as_percent_of_the_mean_size": 0.0, "mean_absolute_difference_in_changes_between_members_as_percent_of_their_mean_size": 10.5}, "PBEsol against r²SCAN": {"on_each_member's_sign": {"agree": 2, "disagree": 0}, "on_each_pair's_order": {"agree": 1, "disagree": 0}, "mean_difference": -0.275, "mean_absolute_difference_as_percent_of_the_mean_size": 0.1, "mean_absolute_difference_in_changes_between_members_as_percent_of_their_mean_size": 5.3}}}, {"quantity": "O 1s binding energy from the clean face's vacuum level, in eV", "methods_and_checks": ["Plane-wave PAW DFT in VASP 6.6.1, as the difference of total energies with and without a core hole, corrected on a surface for the hole's periodic images. Each functional takes the same structure, which r²SCAN+rVV10 in our DFT code relaxed, mostly from a learned potential's proposal. Each element's binding energies are tied to one measured line, so the functionals' agreement on their size shows little, and it's their changes between members that test them. The runs have a frozen core, and on our test molecules r²SCAN's 2p shifts of Al, Si, P and S were on average 6 to 7% larger than all-electron PySCF's, by up to 0.6 eV, and some metals' were off by as large a share or more. A small shift whose initial- and final-state parts nearly cancel can be off by a larger one. A member with unlike atoms of an element gives the sort that its note names. Unless the quantity names an element, that atom can be of another element from one member to the next, as the one that binds comes first. Outside metals each face has its own zero, its vacuum level, so a change of binding energy between faces includes that of their potentials, and spectra wouldn't show it as it stands. Members can differ in their site and coverage, and their own records have the known errors."], "members": [{"member": "1", "note": "1s of O in C6H17N2OZr, bonded to H and Zr, and to Zr of the surface; its sort is unchecked against measurements", "r²SCAN": 536.53, "HSE06": 536.54, "PBEsol": 536.54}, {"member": "2", "note": "1s of O in C3H9NOZr, bonded to H and Zr, and to Zr of the surface; its sort is unchecked against measurements", "r²SCAN": 535.94, "HSE06": 535.94, "PBEsol": 535.99}], "agreement": {"margin": 0.1, "all methods": {"on_each_member's_sign": {"agree": 2, "disagree": 0}, "on_each_pair's_order": {"agree": 1, "disagree": 0}}, "HSE06 against r²SCAN": {"on_each_member's_sign": {"agree": 2, "disagree": 0}, "on_each_pair's_order": {"agree": 1, "disagree": 0}, "mean_difference": 0.005, "mean_absolute_difference_as_percent_of_the_mean_size": 0.0, "mean_absolute_difference_in_changes_between_members_as_percent_of_their_mean_size": 1.7}, "PBEsol against r²SCAN": {"on_each_member's_sign": {"agree": 2, "disagree": 0}, "on_each_pair's_order": {"agree": 1, "disagree": 0}, "mean_difference": 0.03, "mean_absolute_difference_as_percent_of_the_mean_size": 0.0, "mean_absolute_difference_in_changes_between_members_as_percent_of_their_mean_size": 6.8}}}, {"quantity": "N 1s binding energy from the clean face's vacuum level, in eV", "methods_and_checks": ["Plane-wave PAW DFT in VASP 6.6.1, as the difference of total energies with and without a core hole, corrected on a surface for the hole's periodic images. Each functional takes the same structure, which r²SCAN+rVV10 in our DFT code relaxed, mostly from a learned potential's proposal. Each element's binding energies are tied to one measured line, so the functionals' agreement on their size shows little, and it's their changes between members that test them. The runs have a frozen core, and on our test molecules r²SCAN's 2p shifts of Al, Si, P and S were on average 6 to 7% larger than all-electron PySCF's, by up to 0.6 eV, and some metals' were off by as large a share or more. A small shift whose initial- and final-state parts nearly cancel can be off by a larger one. A member with unlike atoms of an element gives the sort that its note names. Unless the quantity names an element, that atom can be of another element from one member to the next, as the one that binds comes first. Outside metals each face has its own zero, its vacuum level, so a change of binding energy between faces includes that of their potentials, and spectra wouldn't show it as it stands. Members can differ in their site and coverage, and their own records have the known errors."], "members": [{"member": "1", "note": "1s of N in C6H17N2OZr, bonded to 2 C and Zr, and to Zr of the surface; its sort is unchecked against measurements", "r²SCAN": 402.71, "HSE06": 402.82, "PBEsol": 402.88}, {"member": "2", "note": "1s of N in C3H9NOZr, bonded to 2 C and Zr; its sort is unchecked against measurements", "r²SCAN": 402.2, "HSE06": 402.22, "PBEsol": 402.41}], "agreement": {"margin": 0.1, "all methods": {"on_each_member's_sign": {"agree": 2, "disagree": 0}, "on_each_pair's_order": {"agree": 1, "disagree": 0}}, "HSE06 against r²SCAN": {"on_each_member's_sign": {"agree": 2, "disagree": 0}, "on_each_pair's_order": {"agree": 1, "disagree": 0}, "mean_difference": 0.065, "mean_absolute_difference_as_percent_of_the_mean_size": 0.0, "mean_absolute_difference_in_changes_between_members_as_percent_of_their_mean_size": 17.6}, "PBEsol against r²SCAN": {"on_each_member's_sign": {"agree": 2, "disagree": 0}, "on_each_pair's_order": {"agree": 1, "disagree": 0}, "mean_difference": 0.19, "mean_absolute_difference_as_percent_of_the_mean_size": 0.0, "mean_absolute_difference_in_changes_between_members_as_percent_of_their_mean_size": 7.8}}}, {"quantity": "C 1s binding energy from the clean face's vacuum level, in eV", "methods_and_checks": ["Plane-wave PAW DFT in VASP 6.6.1, as the difference of total energies with and without a core hole, corrected on a surface for the hole's periodic images. Each functional takes the same structure, which r²SCAN+rVV10 in our DFT code relaxed, mostly from a learned potential's proposal. Each element's binding energies are tied to one measured line, so the functionals' agreement on their size shows little, and it's their changes between members that test them. The runs have a frozen core, and on our test molecules r²SCAN's 2p shifts of Al, Si, P and S were on average 6 to 7% larger than all-electron PySCF's, by up to 0.6 eV, and some metals' were off by as large a share or more. A small shift whose initial- and final-state parts nearly cancel can be off by a larger one. A member with unlike atoms of an element gives the sort that its note names. Unless the quantity names an element, that atom can be of another element from one member to the next, as the one that binds comes first. Outside metals each face has its own zero, its vacuum level, so a change of binding energy between faces includes that of their potentials, and spectra wouldn't show it as it stands. Members can differ in their site and coverage, and their own records have the known errors."], "members": [{"member": "1", "note": "1s of C in C6H17N2OZr, bonded to 3 H and N; its sort is unchecked against measurements", "r²SCAN": 290.16, "HSE06": 290.2, "PBEsol": 290.11}, {"member": "2", "note": "1s of C in C3H9NOZr, bonded to 2 H, N and C; its sort is unchecked against measurements", "r²SCAN": 290.3, "HSE06": 290.33, "PBEsol": 290.33}], "agreement": {"margin": 0.1, "all methods": {"on_each_member's_sign": {"agree": 2, "disagree": 0}, "on_each_pair's_order": {"agree": 1, "disagree": 0}}, "HSE06 against r²SCAN": {"on_each_member's_sign": {"agree": 2, "disagree": 0}, "on_each_pair's_order": {"agree": 1, "disagree": 0}, "mean_difference": 0.035, "mean_absolute_difference_as_percent_of_the_mean_size": 0.0, "mean_absolute_difference_in_changes_between_members_as_percent_of_their_mean_size": 7.1}, "PBEsol against r²SCAN": {"on_each_member's_sign": {"agree": 2, "disagree": 0}, "on_each_pair's_order": {"agree": 1, "disagree": 0}, "mean_difference": -0.01, "mean_absolute_difference_as_percent_of_the_mean_size": 0.0, "mean_absolute_difference_in_changes_between_members_as_percent_of_their_mean_size": 57.1}}}, {"quantity": "shift from the substrate's own line, of a surface atom that the species has changed, in eV", "methods_and_checks": ["Plane-wave PAW DFT in VASP 6.6.1, as the difference of total energies with and without a core hole, corrected on a surface for the hole's periodic images. Each functional takes the same structure, which r²SCAN+rVV10 in our DFT code relaxed, mostly from a learned potential's proposal. Each element's binding energies are tied to one measured line, so the functionals' agreement on their size shows little, and it's their changes between members that test them. The runs have a frozen core, and on our test molecules r²SCAN's 2p shifts of Al, Si, P and S were on average 6 to 7% larger than all-electron PySCF's, by up to 0.6 eV, and some metals' were off by as large a share or more. A small shift whose initial- and final-state parts nearly cancel can be off by a larger one. A member with unlike atoms of an element gives the sort that its note names. Unless the quantity names an element, that atom can be of another element from one member to the next, as the one that binds comes first. Outside metals each face has its own zero, its vacuum level, so a change of binding energy between faces includes that of their potentials, and spectra wouldn't show it as it stands. Members can differ in their site and coverage, and their own records have the known errors."], "members": [{"member": "1", "note": "3d5/2 of surface Zr bonded to 6 O, and to O of the species; its sort is unchecked against measurements", "r²SCAN": 0.0, "HSE06": 0.01, "PBEsol": 0.0}, {"member": "2", "note": "1s of surface O bonded to Zr, and to Zr of the species; its sort is unchecked against measurements", "r²SCAN": -0.89, "HSE06": -0.92, "PBEsol": -0.87}], "agreement": {"margin": 0.1, "all methods": {"on_each_member's_sign": {"agree": 1, "disagree": 0, "too_close_to_tell": 1}, "on_each_pair's_order": {"agree": 1, "disagree": 0}}, "HSE06 against r²SCAN": {"on_each_member's_sign": {"agree": 1, "disagree": 0, "too_close_to_tell": 1}, "on_each_pair's_order": {"agree": 1, "disagree": 0}, "mean_difference": -0.01, "mean_absolute_difference_as_percent_of_the_mean_size": 4.5, "mean_absolute_difference_in_changes_between_members_as_percent_of_their_mean_size": 4.5}, "PBEsol against r²SCAN": {"on_each_member's_sign": {"agree": 1, "disagree": 0, "too_close_to_tell": 1}, "on_each_pair's_order": {"agree": 1, "disagree": 0}, "mean_difference": 0.01, "mean_absolute_difference_as_percent_of_the_mean_size": 2.2, "mean_absolute_difference_in_changes_between_members_as_percent_of_their_mean_size": 2.2}}}]}